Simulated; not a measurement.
{"formula": "C3H9Br2N", "space_group": "P2_1/c", "property": "band gap under pressure", "method": {"name": "r²SCAN+rVV10, from cells of slightly less and more volume with the shape and atoms relaxed, at 0 K", "program": "dft", "known_error": "In our tests of r²SCAN on nine mostly stiff crystals without moments, the gap's dE/d ln V was on average 1.0 eV from the measured one and its dE/dP 7 meV per GPa, though a soft crystal's error per GPa can be many times that."}, "notes": ["Its molecules, chains or layers are only weakly bound to one another, so the modulus, and any slope per GPa, is rough.", "The remaining notes are on the crystal's structure and ground state.", "In a crystal of molecules, the gap in r²SCAN+rVV10 was typically 35 to 45% narrower than by G₀W₀ in our tests."], "caution": "Some of these results are doubtful; see the notes after them.", "structure": {"cell": {"a": 5.43, "b": 8.609, "c": 14.648, "beta": 105.66}, "sites": [["C", "4e", 0.0016, 0.184, 0.3934], ["C", "4e", 0.0294, 0.5906, 0.2692], ["C", "4e", 0.1462, 0.7405, 0.04], ["H", "4e", -0.016, 0.2639, 0.5292], ["H", "4e", 0.0895, -0.0083, 0.2612], ["H", "4e", 0.0924, 0.1849, 0.2188], ["H", "4e", 0.139, 0.2296, 0.8832], ["H", "4e", 0.1079, 0.0791, 0.4224], ["H", "4e", 0.1673, 0.5604, 0.3356], ["H", "4e", 0.2964, 0.6609, 0.0337], ["H", "4e", 0.2888, 0.734, 0.2314], ["H", "4e", 0.2891, 0.5522, 0.19], ["N", "4e", 0.1704, 0.6424, 0.2009], ["Br", "4e", 0.3161, 0.5608, 0.5834], ["Br", "4e", 0.4597, 0.1454, 0.6315]], "relaxed_in": "r²SCAN+rVV10", "starting_structure": "a measured one from the Crystallography Open Database"}, "values": {"gap_slope_with_pressure_meV_per_GPa": 59.2, "gap_slope_with_log_volume_eV": -0.76, "least_direct_gap_slope_with_log_volume_eV": -0.76, "hydrostatic_bulk_modulus_GPa": 12.9}, "ground_state": {"method": "r²SCAN+rVV10", "program": "dft", "energy_above_hull_meV_per_atom": 92, "band_gap_eV": 4.8, "magnetic_order": "none"}, "notes_on_the_results": {"notes": ["With 2% less and more volume (steps of 0.02 in ln V), and the shape and atoms relaxed, the pressure changes by +0.27 and −0.24 GPa, which is a bulk modulus of 12.9 GPa. Each 1% of volume changes a by 0.26%, b by 0.40% and c by 0.33%, and the angles too.", "The r²SCAN+rVV10 gap changes by +15 meV when squeezed and by −16 meV when stretched, so dE/d ln V is −0.76 eV and dE/dP is 59.2 meV per GPa.", "The gap stays direct, so the least direct gap has nearly the same slope.", "A slope of under 1 eV in the volume is within the method's error, so even its sign is unsure.", "The remaining notes are on the crystal's structure and ground state.", "The crystal's relaxation moved far from the starting structure.", "Its volume ends 7% smaller and its cell's b ends 10% shorter than in the measured structure from which it began. The calculation leaves out thermal and zero-point expansion."]}, "run_times": {"this_property": ["r²SCAN+rVV10 relaxation in a fixed cell, 9 runs (60 atoms, 60 k-points): from 20 s (1 step) to 73 s (7 steps) on 16 vCPUs (Intel Xeon), summing to 6.1 min.", "r²SCAN+rVV10 single point with band energies, 3 runs (60 atoms, 16 k-points, bands at 42 k-points): 22 to 27 s each on 16 vCPUs (Intel Xeon), summing to 74 s.", "Together these used 2.0 vCPU-hours."]}}